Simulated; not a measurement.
{"formula": "MgMoO4", "space_group": "P2/c", "property": "point defect", "of": {"defect": "Cl on O's site", "site": ["O", "4g", 0.2836, 0.3931, 0.0591]}, "method": {"name": "HSE06 supercell at one k-point, with the atoms held where r²SCAN left them after a search in PBEsol, and corrected for its size", "program": "VASP 6.6.1, with our DFT code for the band gap and the permittivities, and pydefect 0.10.1 for the correction", "known_error": "Twenty donors' levels were 0.13 eV from measured ones on average, but the eight deeper than 0.1 eV were 0.3 off and the worst 1.2."}, "notes": ["Charges from +1 to −1 were calculated, in a supercell of 96 atoms whose images lie 11.0 Å apart. There, at one mean-value k-point, away from Γ, VASP relaxed eleven defect structures with PBEsol, and then, with r²SCAN, the best at each charge that the defect held. A relaxation stops, often at its first step in the second functional, once it is predicted to gain under 4 meV more in the first or 8 meV in the second, and that gain is counted. One that runs out of steps may have up to 50 meV left. The size correction (after Kumagai and Oba) uses a static permittivity of 11.3 to 19.8 by axis. Of two sites it is on the one that is lowest at a charge of +1, by 0.19 eV in PBEsol. Its other charges were started only there, and on another site its levels may differ.", "Only the nearest neighbours are listed, so longer bonds may be left out.", "In such a compound of Mo, HSE06's gap may be too wide as well as too narrow, and the levels' depths err with it.", "The remaining notes are on the crystal's structure and ground state.", "The gap in r²SCAN is typically 20 to 30% too narrow, by our tests."], "caution": "Some of these results are doubtful; see the notes after them.", "values": {"host_band_gap_eV": 3.95, "stable_charges": [1, 0], "further_charges_may_be_stable": true, "transition_levels": [{"charges": "+1/0", "above_valence_band_eV": null, "below_conduction_band_eV": null}]}, "structure": {"cell": {"a": 4.691, "b": 5.701, "c": 4.884, "beta": 89.98}, "sites": [["Mg", "2e", 0, 0.177, 0.25], ["Mo", "2f", 0.5, 0.6895, 0.25], ["O", "4g", 0.2438, 0.1217, 0.5975], ["O", "4g", 0.2836, 0.3931, 0.0591]], "relaxed_in": "r²SCAN", "starting_structure": "a calculated one from the Materials Cloud three-dimensional crystals database, as copied in the data set Massive Atomic Diversity"}, "ground_state": {"method": "r²SCAN", "program": "our DFT code", "energy_above_hull_meV_per_atom": 6, "magnetic_order": "none"}, "notes_on_the_results": {"notes": ["VASP then ran HSE06 on three of the defect's structures and on the perfect cell, with the atoms held. Those are the states that were stable in r²SCAN or might become so, and the hybrid hasn't tested any other charge. The valence-band top is the perfect cell's highest level, moved by r²SCAN's step from its k-point to the true top, and the gap of 3.9 eV is HSE06's by our DFT code.", "As the Fermi level rises through the gap, the defect's charge goes from +1 to 0. (+1/0) isn't settled: at a charge of 0, the study in r²SCAN, with self-interaction taken out, traps its electron, and the hybrid binds it less than that study does, and by under 0.6 eV if at all, on a structure from that study. It isn't known whether the defect can turn negative.", "Counting from the valence-band top, the study from r²SCAN's energies, in the same gap, has (+1/0) at 3.05 eV. That study's energy at a charge of 0 isn't plain r²SCAN's, whose self-interaction tends to spread a carrier. The trapped electron's energy is taken from its orbital, as calculated in the same structure without that carrier.", "At a charge of +1, it has 1 Mg at 2.27 Å, 2 Mo at 2.40 to 2.50 Å and 2 O at 2.71 Å, where O had 2 Mo at 1.88 to 2.18 Å, 1 Mg at 2.04 Å and 1 O at 2.44 Å, and lies 0.4 Å off the site.", "With self-interaction taken out, the study in r²SCAN traps an electron 0.90 eV from the conduction-band bottom, at a charge of 0. Methods can differ by half an eV or more on such a carrier, even on one structure.", "At a charge of −1 the extra electrons spread widely from each of the search's usual starting structures that settled in PBEsol, whose conduction band lies too low. A DX centre isn't ruled out.", "These further numbers aren't settled. A state at a charge of 0 isn't counted, since a carrier is bound less than in r²SCAN with its self-interaction taken out. If it is counted, then by HSE06's own states, at +1 and 0, (+1/0) lies 0.57 eV below the conduction-band bottom.", "No starting structure put a second electron into the first one's distortion, so a state with two may lie lower than any here, which would deepen its level or add one.", "The remaining notes are on the crystal's structure and ground state.", "The crystal lies 6 meV per atom above another structure of this formula, a measured one (COD 2300504) in space group C2/m."]}, "run_times": {"this_property": ["Our DFT code, r²SCAN single point (12 atoms, 72 k-points): 7 s on 4 vCPUs (AMD EPYC).", "Our DFT code, HSE06 single point with band energies (12 atoms, 72 k-points, bands at 5 k-points): 58 s on 16 vCPUs (AMD EPYC).", "Our DFT code, r²SCAN single point with band energies (12 atoms, 160 k-points, bands at 4 k-points): 10 s on 4 vCPUs (AMD EPYC).", "Our DFT code, r²SCAN DFPT Γ-point phonons, permittivity and Born charges with their ground state (12 atoms, 108 k-points, further k-points of its own for the field's response): 21 s on 16 vCPUs (Intel Xeon).", "pydefect, finite-size charge corrections, 19 runs: 2 to 4 s each on 4 vCPUs, summing to 50 s.", "Its runs, timed or not, include those on the perfect crystal, and the semilocal search for the defect's structures."]}}